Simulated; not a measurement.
{"formula": "Ca8Pt3Au2", "space_group": "Cmmm", "property": "relaxed structure and formation energy", "method": {"name": "r²SCAN", "program": "our DFT code", "known_error": "On alloys and other crystals with few anions or none in our tests, it missed measured formation enthalpies by 0.05 eV per atom and volumes by 1.5% on average. Its competing phases and elements may have used any of our builds. Put on one zero, their energies agreed within 0.13 meV per atom in nine of ten, but about one magnetic run in fifty ended in another state."}, "notes": ["A learned potential took the relaxation's first steps, and DFT finished it. No distortion of lower symmetry was looked for, except any that an order of spins or orbitals brings, so the crystal may be unstable against one.", "The values with spin–orbit coupling rest on a further run, with no atom moved. All the others leave it out. In our tests on six compounds, our DFT code and VASP differed by 0.01 eV per atom on average in the coupling's effect on the formation energy.", "The hull is built from a list of measured and predicted phases of these elements, in the same method. Most of those were relaxed by a learned potential and then loosely by DFT, which in a few left the potential's cell as it was.", "In our tests the cohesive energies of 22 transition metals missed by 0.4 eV per atom on average, and a compound carries its elements' errors in proportion.", "The states at the Fermi level are averaged over about 0.1 eV.", "A label such as Ca1 counts that element's sites, in the structure's order.", "The formation energy is relative to fcc Ca, fcc Pt and fcc Au.", "Our list of phases has no other structure of this formula, so none was compared."], "structure": {"cell": {"a": 9.956, "b": 14.165, "c": 4.98}, "sites": [["Ca", "4i", 0, 0.1198, 0], ["Ca", "4i", 0, 0.3813, 0], ["Ca", "8q", 0.2478, 0.3808, 0.5], ["Pt", "2c", 0.5, 0, 0.5], ["Pt", "4g", 0.2473, 0, 0], ["Au", "4j", 0, 0.2495, 0.5]], "relaxed_in": "r²SCAN", "before_relaxation": {"source": "a calculated one from the Alexandria database", "space_group": "Cmmm", "cell": {"a": 10.036, "b": 14.315, "c": 4.995}, "sites": [["Ca", "4i", 0, 0.1192, 0], ["Ca", "4i", 0, 0.3816, 0], ["Ca", "8q", 0.2474, 0.3811, 0.5], ["Pt", "2c", 0.5, 0, 0.5], ["Pt", "4g", 0.2469, 0, 0], ["Au", "4j", 0, 0.2487, 0.5]]}}, "values": {"formation_energy_eV_per_atom": -0.778, "energy_above_hull_meV_per_atom": 61, "cohesive_energy_eV_per_atom": 3.9, "band_gap_eV": 0.0, "states_at_fermi_level_per_eV_per_atom": 0.39, "unenhanced_sommerfeld_coefficient_mJ_per_K2_per_mol_of_atoms": 0.91, "density_g_per_cm3": 6.15, "volume_Å3_per_atom": 27.01, "magnetic_order": "none", "formation_energy_with_spin_orbit_eV_per_atom": -0.761, "band_gap_with_spin_orbit_eV": 0.0, "states_at_fermi_level_with_spin_orbit_per_eV_per_atom": 0.4, "dimensions_of_bonding": 3, "is_polar": false, "nearest_neighbours_Å": {"Ca–Pt": 2.99, "Ca–Au": 3.09}, "neighbours": {"Ca1": "2 Pt at 2.99 Å, 2 Au at 3.09 Å and 6 Ca (1 at 3.39, 4 at 3.54 and 1 at 3.70 Å)", "Ca2": "4 Pt (2 at 3.00 and 2 at 3.03 Å), 2 Au at 3.11 Å and 6 Ca (1 at 3.36, 4 at 3.51 and 1 at 3.70 Å)", "Ca3": "3 Pt (1 at 2.99 and 2 at 3.01 Å), 2 Au at 3.09 and 3.12 Å and 6 Ca at 3.38 to 3.71 Å", "Pt1": "8 Ca (4 at 2.99 and 4 at 3.00 Å), 4 Pt at 3.54 Å and 2 Au at 3.55 Å", "Pt2": "8 Ca (2 at 2.99, 4 at 3.01 and 2 at 3.03 Å) [cube]", "Au": "8 Ca (4 at 3.09, 2 at 3.11 and 2 at 3.12 Å) and 1 Pt at 3.55 Å"}, "lowest_mixture_of_other_formulas": [{"formula": "Ca5Pt2Au", "space_group": "I4/mcm", "share_of_atoms": 0.923, "formation_energy_eV_per_atom": -0.838, "structure_is_from": "Alexandria"}, {"formula": "CaAu", "space_group": "P2_1/m", "share_of_atoms": 0.077, "formation_energy_eV_per_atom": -0.853, "structure_is_by_analogy": true}], "energy_above_that_mixture_meV_per_atom": 61}, "notes_on_the_results": {"notes": ["No lower state came from starting with parallel spins."]}, "run_times": {"relaxation_and_ground_state": ["The learned potential PET-MAD, first guess at the structure, which DFT may not use (13 atoms): 10 s on 4 vCPUs (Intel Xeon).", "Our DFT code, r²SCAN single point, 4 runs (13 atoms): from 15 s (96 k-points, light settings) to 59 s (32 k-points, spin-polarised) on 4 vCPUs, summing to 2.1 min.", "Our DFT code, r²SCAN single point (13 atoms, 250 k-points): 12 s on 16 vCPUs (AMD EPYC).", "Our DFT code, r²SCAN relaxation (13 atoms, 120 k-points, 4 steps): 10 s on 16 vCPUs (AMD EPYC).", "Our DFT code, r²SCAN single point with band energies (13 atoms, 120 k-points, bands at 124 k-points): 34 s on 16 vCPUs (AMD EPYC).", "Our DFT code, r²SCAN single point with density of states (13 atoms, 54 k-points, 432-point k-mesh for the density of states): 13 s on 16 vCPUs (AMD EPYC).", "Our DFT code, r²SCAN+SOC single point with density of states (13 atoms, 54 k-points, 432-point k-mesh for the density of states): 55 s on 16 vCPUs (Intel Xeon).", "Together these used 42 vCPU-minutes."]}}